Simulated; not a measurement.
{"formula": "MnRhPt3", "space_group": "Cmcm", "property": "electric field gradients and quadrupole couplings", "method": {"name": "r²SCAN", "program": "dft", "known_error": "These runs use the DFT code's usual PAW data, as the ground state did."}, "notes": ["The gradients are for atoms at rest. Vzz is the tensor's principal value of largest size. A coupling is the size of eQVzz/h, for the isotope's tabulated quadrupole moment Q (Stone, IAEA, INDC(NDS)-0833, 2021). A site's number counts its element's sites in the structure's order.", "Spin–orbit coupling is left out, which can move the gradients at and beside Pt. In our tests it moved some heavy elements' by next to nothing, and Bi's in Bi₂Se₃ by over half.", "The gradients are those of the magnetic state, whose order, uneven filling of the orbitals or slight distortion can give a site a gradient or an asymmetry that the structure's symmetry forbids. Where it makes a site's atoms differ, the largest is given. An NQR line leaves out the hyperfine field of that order, which would split it.", "The remaining notes are on the crystal's structure and ground state.", "r²SCAN can give a metal moments that are too large, or that the real one lacks, and can choose the wrong order."], "caution": "Some of these results are doubtful; see the notes after them.", "structure": {"cell": {"a": 3.875, "b": 19.666, "c": 3.867}, "sites": [["Mn", "4c", 0, 0.1505, 0.25], ["Rh", "4c", 0, 0.3492, 0.25], ["Pt", "4c", 0, 0.5516, 0.25], ["Pt", "4c", 0, 0.7506, 0.25], ["Pt", "4c", 0, 0.9459, 0.25]], "relaxed_in": "r²SCAN", "starting_structure": "a calculated one from the Alexandria database"}, "values": {"sites": {"Mn": {"Vzz_1e21_V_per_m2": 0.5, "asymmetry": 0.75, "isotope": "55Mn", "quadrupole_coupling_size_MHz": 3.95, "highest_NQR_line_MHz": 1.09}, "Rh": {"Vzz_1e21_V_per_m2": -0.97, "asymmetry": 0.24}, "Pt1": {"Vzz_1e21_V_per_m2": 2.39, "asymmetry": 0.91, "Vzz_axis": "along b"}, "Pt2": {"Vzz_1e21_V_per_m2": 4.68, "asymmetry": 0.1, "Vzz_axis": "along b"}, "Pt3": {"Vzz_1e21_V_per_m2": 1.12, "asymmetry": 0.19, "Vzz_axis": "along b"}}}, "ground_state": {"method": "r²SCAN", "program": "dft", "energy_above_hull_meV_per_atom": 52, "magnetic_order": "antiferromagnetic"}, "notes_on_the_results": {"notes": ["At Pt3, a coarser mesh of k-points changes the gradient by 16%.", "By Löwdin's projections in the DFT code, Pt1's d orbitals hold 8.97 electrons, and dxy + dx²−y² − (dxz + dyz)/2 − dz² is −0.03, with z along the axis of Vzz; Pt2's d orbitals hold 8.98 electrons, and dxy + dx²−y² − (dxz + dyz)/2 − dz² is −0.03, with z along the axis of Vzz; Pt3's d orbitals hold 8.97 electrons, and dxy + dx²−y² − (dxz + dyz)/2 − dz² is −0.05, with z along the axis of Vzz. These counts move charge from anions to cations, so they compare only between sites with like neighbours, and to about 0.03 electron. A positive imbalance makes Vzz more positive, but uneven p orbitals, which aren't counted, often outweigh it.", "The gradient at Pt1, Pt2 and Pt3 is what is left of large parts that cancel.", "At Mn and Rh, a coarser mesh of k-points may change the gradient by up to a quarter, or by 0.04 × 10²¹ V/m² where it is small.", "We haven't compared a gradient at Pt1, Pt2 and Pt3 with measurement, so the known error doesn't cover it.", "Where the asymmetry is near 1, Vzz's sign and axis say little."]}, "run_times": {"this_property": ["r²SCAN single point with electric field gradients (10 atoms, 2,700 k-points, spin-polarised): 2.6 min on 16 vCPUs (Intel Xeon).", "r²SCAN single point with electric field gradients on a coarser k-mesh as a check (10 atoms, 1,280 k-points, spin-polarised): 2.6 min on 16 vCPUs (Intel Xeon).", "r²SCAN single point (10 atoms, 640 k-points, spin-polarised): 96 s on 16 vCPUs (Intel Xeon).", "Together these used 1.8 vCPU-hours."]}}